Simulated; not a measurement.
{"property": "capture of carriers at a defect's level", "host": "monoclinic HfO₂", "formula": "HfO2", "space_group": "P2_1/c", "defect": "C on a site of O", "symbol": "C_O", "level": "(+6/+5)", "lies_on": "site 2 of O's 2 kinds (3 Hf at a mean 2.08 Å in the crystal)", "series": ["Capture at the levels of C_O in monoclinic HfO₂", "Capture at the (+6/+5) level of C_O in monoclinic HfO₂, alone and with a neighbouring defect", "Capture at the (+6/+5) level of defects on a site of O in monoclinic HfO₂", "Capture at the (+6/+5) level of C on an anion's site, in several hosts"], "method": "Every value is calculated by DFT, and not measured, in our plane-wave PAW DFT code. Each is under its method's name: the screened hybrid HSE06; DD-r²SCAN, which is r²SCAN with a share of 1/ε∞ = 0.22 of unscreened exact exchange; the middle-range hybrid HISS; or plain r²SCAN, whose gap is too narrow. The cell has 144 sites, on r²SCAN's lattice, with one mean-value k-point and smooth cutoffs centred on 510 eV (HSE06 and HISS) and 540 eV (DD-r²SCAN and r²SCAN). Each charge's start came from a search of many sites, shapes and spins in r²SCAN and HSE06, on an earlier build. HSE06 relaxed those starts. To find two states that a downhill path joins, one charge's structure is then given the other charge and relaxed. Each method relaxed both states at those spins, and followed each along the line through the minima, with closed shells kept unpolarised. Lower electronic states were searched for at both minima's structures, and not at the other points. The points take a looser SCF tolerance than the default, which moved a test's energy by under 0.2 meV. Where the carrier leaves its orbital on the defect, the difference of the two curves is extended as a straight line. Levels have Kumagai and Oba's correction (Phys. Rev. B 89, 195205), and count from that method's own band edges. The ions beyond the cell are added, as a second vibration that a point charge displaces, to the relaxation energies, Huang–Rhys factors, light, barriers and cross-sections. Cross-sections follow Alkauskas, Yan and Van de Walle (Phys. Rev. B 90, 075202), on each method's anharmonic curves. All take HSE06's electron–phonon coupling with the bands within 26 meV of the edge, uncorrected for the cell's charge, and a point charge's Sommerfeld factor at HSE06's harmonic mean mass. That analysis is by our own code. There is no spin–orbit coupling, dispersion term, vibrational entropy or narrowing of the gap by vibrations.", "lab_check": {"result": "This kind missed most of the marks that were set before it was compared with measurements. Only its levels passed. The figures are HSE06's, mostly for Si, Ge and GaN, and no gate oxide or silicon nitride was checked.", "levels": "Passed in HSE06 and DD-r²SCAN, and missed in the other two. 55 of 57 were found, and missed by 0.13 eV on average (10% of the gap), and by up to 0.67. DD-r²SCAN's missed by 0.13, HISS's by 0.18 and r²SCAN's by 0.28. Differences within a host missed by 0.14 eV, which is 90% of their mean size, though those over 0.2 eV had the right sign in 93% of pairs. The only three in oxides (Ga₂O₃ and ZnO) were all about 0.4 eV too shallow (34 to 71% of their depth). HSE06's gaps of GaN and AlN are 8% too narrow, and the other hybrids' 5 to 16% too wide. Oxides' gaps may be further off.", "relaxation_energies": "Missed. 20 were too large by 0.17 eV on average (53% of the measured mean), as an offset and not a factor, and the other hybrids' were larger still. In GaN about 0.07 eV of that comes from how the measured ones are defined. Changes within a host were good to 28%, and those over 0.1 eV had the right sign in 96% of pairs. Ten phonon energies were 37% too low, largely as they leave out the ions beyond the cell.", "light": "Missed. All 16 energies were too low, by 0.45 eV on average (17%; DD-r²SCAN's missed by 12% and HISS's by 11%) and by up to 1.3 in ZnO, though changes over 0.2 eV within a host all had the right sign. Ten widths in GaN were within 11% on average, but their order was unreliable.", "cross_sections": "Missed badly. 30 of 44 got a value. The 16 that release under three times their relaxation energy were off by a median factor of 10, and by up to 10⁵. The other 14 were off by a median factor of about 6,000, and by up to 10¹⁰ or more, nearly all too low, as were all 7 at attractive centres.", "barriers": "Missed. The cross-sections' own had a value for only 11, which missed by 0.02 eV on average, or as much as their size. Of the 16 classical barriers on the curves, 8 were under 0.1 eV, and the rest were 0.12 to 2.3 eV. So a high barrier or a small cross-section here doesn't show that the real capture is slow."}, "known_error": "A random sample, of 69 levels of 25 defects, was repeated in HSE06 in a cell about twice as large, at one k-point. In gaps over 2 eV the levels moved by 0.3% of the gap on average, the relaxation energies by 1.5% of their mean and the barriers by 5% of theirs. In narrower gaps those were 1.3%, 7% and 27%, the last mostly in a few cases. Cross-sections typically moved under twofold, but at worst by over 10⁵ (in Ge). By the later, fuller set of those repeats, about one in nine distances between the minima, and one in seven Huang–Rhys factors, moved by 10% or more. Searching 26 crossings in all coordinates changed their barriers by about 20% of their mean, and lowered 5 by over 0.1 eV. In a small cell, VASP's HSE06 repeated 172 sums of the two relaxation energies to 0.3% of their mean in the wider gaps, and to 0.5% in the narrower. In one more it ended in another electronic state, and was 55% higher. A barrier that rests on an extended curve is rough. Searching 61 defects again, with three times the random moves, found a lower state at 7 of their 183 stable charges (4%).", "definitions": "Q is the mass-weighted distance along the straight line from the higher charge's minimum (x = 0) to the lower's (x = 1). A charge's relaxation energy is its energy at the other's structure above its own minimum. Its phonon energy is from the cell's curvature along Q about that minimum, and its Huang–Rhys factor counts the phonons in its relaxation. A barrier on the curves is the least classical energy at which the two states meet, with the carrier at its band's edge. Tunnelling or a crossing off the line can make a real activation energy far lower, and a repulsive centre's field adds to it. Marcus's is (released − λ)²/4λ, for the mean relaxation energy λ, where the two are within twofold. A capture is inverted if it releases more than the final charge's relaxation energy. Light's energies are vertical ones, between the level and that band's edge. They're given where they lie in the gap and both charges keep the carrier on the defect, and don't show that it glows. A width is at half height, for a Gaussian. It takes one vibration along the line for all those in the cell, and so is narrower than they would give wherever soft and stiff ones both take part. A cross-section is for direct capture by many phonons alone, into one final structure, and is the coefficient over √(3kT/m), with the density-of-states mass. It leaves out capture through excited or hydrogen-like states, other vibrations, Auger capture and light, so a real one can be far larger. The carrier is taken to be in its band, though many oxides trap holes by themselves. A host's atom between the sites, with an empty site beside it, has sometimes just swung aside by about 1 Å, with its bonds whole. A small v is a vacancy.", "notes_with_values_in_HSE06_unless_they_name_another_method": ["In this host HSE06 traps a hole with no defect, about 0.11 eV from its band's edge. So a defect binds one only by as much as its level is deeper than that.", "Some of these results are doubtful; see the notes after them."], "band_gap_eV": {"HSE06": 5.72, "DD-r²SCAN": 6.58, "HISS": 6.58, "r²SCAN": 4.59}, "level_above_valence_band_eV": {"HSE06": 2.77, "DD-r²SCAN": 3.07, "HISS": 3.25, "r²SCAN": 1.93}, "distance_between_the_minima_u½Å": {"HSE06": 3.32, "DD-r²SCAN": 3.26, "HISS": 3.27, "r²SCAN": 3.28}, "longest_move_of_an_atom_Å": {"HSE06": 0.26, "DD-r²SCAN": 0.27, "HISS": 0.26, "r²SCAN": 0.26}, "part_of_each_relaxation_energy_from_ions_beyond_the_cell_eV": 0.28, "states": [{"charge": 6, "net_spin_μB": 0, "structure_in_HSE06": "One O lies between the sites, with 1 C at 1.26 Å, 3 Hf at 2.14 to 2.87 Å and 5 O at 2.19 to 2.74 Å. One C lies between the sites, with 3 O at 1.26 to 1.28 Å and 1 Hf at 2.51 Å. A 3-fold site of O is empty, 1.00 Å from the O and 2.02 Å from the C. A 3-fold site of O is empty, 1.97 Å from the O and 2.38 Å from the C. The two empty sites are 2.83 Å apart. Those two atoms are 1.26 Å apart.", "relaxation_energy_eV": {"HSE06": 2.18, "DD-r²SCAN": 2.27, "HISS": 2.34, "r²SCAN": 2.04}, "phonon_energy_meV": {"HSE06": 38, "DD-r²SCAN": 39, "HISS": 39, "r²SCAN": 37}, "Huang_Rhys_factor": {"HSE06": 54.0, "DD-r²SCAN": 54.0, "HISS": 56.0, "r²SCAN": 51.0}}, {"charge": 5, "net_spin_μB": 1, "structure_in_HSE06": "One C lies between the sites, with 3 O at 1.35 to 1.36 Å and 3 Hf at 2.57 to 2.72 Å. A 3-fold site of O is empty, 2.49 Å from the C.", "relaxation_energy_eV": {"HSE06": 1.65, "DD-r²SCAN": 1.79, "HISS": 1.85, "r²SCAN": 1.53}, "phonon_energy_meV": {"HSE06": 40, "DD-r²SCAN": 42, "HISS": 43, "r²SCAN": 40}, "Huang_Rhys_factor": {"HSE06": 37.0, "DD-r²SCAN": 39.0, "HISS": 40.0, "r²SCAN": 35.0}}], "electron_capture": {"reaction": "C_O(+6) + e⁻ → C_O(+5)", "centre": "attractive", "energy_released_eV": {"HSE06": 2.95, "DD-r²SCAN": 3.51, "HISS": 3.33, "r²SCAN": 2.66}, "barrier_on_the_curves_eV": {"HSE06": "not found, as the level stops moving", "DD-r²SCAN": "not found, as the level stops moving", "HISS": "not found, as the level stops moving", "r²SCAN": "not found, as the level stops moving"}, "Marcus's_barrier_eV": {"HSE06": 0.14, "DD-r²SCAN": 0.27, "HISS": 0.18, "r²SCAN": 0.11}, "emitted_light_eV": {"HSE06": 1.31, "DD-r²SCAN": 1.72, "HISS": 1.48, "r²SCAN": 1.13}, "its_width_at_0_K_eV": {"HSE06": 0.46, "DD-r²SCAN": 0.48, "HISS": 0.49, "r²SCAN": 0.44}, "absorbed_light_that_frees_the_carrier_eV": {"HSE06": 5.14, "DD-r²SCAN": 5.78, "HISS": 5.68}, "no_cross_section": "The curves give none."}, "hole_capture": {"reaction": "C_O(+5) + h⁺ → C_O(+6)", "centre": "repulsive", "energy_released_eV": {"HSE06": 2.77, "DD-r²SCAN": 3.07, "HISS": 3.25, "r²SCAN": 1.93}, "barrier_on_the_curves_eV": {"HSE06": 0.05, "DD-r²SCAN": 0.09, "r²SCAN": 0.0}, "Marcus's_barrier_eV": {"HSE06": 0.09, "DD-r²SCAN": 0.13, "HISS": 0.16, "r²SCAN": 0.0}, "emitted_light_eV": {"HSE06": 0.58, "DD-r²SCAN": 0.8, "HISS": 0.9}, "absorbed_light_that_frees_the_carrier_eV": {"HSE06": 4.41, "DD-r²SCAN": 4.86, "HISS": 5.09, "r²SCAN": 3.45}, "no_cross_section": "No usable electron–phonon coupling was obtained."}, "agreement_between_methods": {"the_level_lies": {"in the gap's lower half": "HSE06, DD-r²SCAN, HISS and r²SCAN"}, "the_electron's_capture_is": {"inverted": "HSE06, DD-r²SCAN, HISS and r²SCAN"}, "the_hole's_capture_is": {"inverted": "HSE06, DD-r²SCAN and HISS", "not inverted": "r²SCAN"}, "range_of_λ_among_the_hybrids_as_percent_of_its_mean": 9}, "atoms_in_HSE06": {"orbital_that_takes_the_carrier": "By Löwdin's projections at x = 0.5 and one k-point, which can make like atoms differ, it has 46% on C1 (mostly p), 10% on O2 (mostly p), 10% on O1 (mostly p) and 9% on O3 (mostly p), and 1% on the half of the atoms that is furthest from the defect.", "bonds_and_near_distances_that_change_most_Å_from_+6_to_+5": ["Hf1–C1 2.856 → 2.636", "O1–Hf2 2.656 → 2.455", "Hf5–O1 2.870 → 2.673", "Hf5–C1 2.911 → 2.718", "Hf6–O2 2.405 → 2.234", "Hf7–O2 2.485 → 2.372"], "columns": "atom | place at x = 0, in Å from the defect's middle | move to x = 1, in Å | moments at x = 0 and 1, in μB | Bader charges likewise", "nearest_atoms": ["O1 | -0.04 -0.32 -0.02 | 0.02 -0.19 -0.07 | 0.00 0.12 | -1.33 -1.30", "C1 | 0.13 0.30 -1.10 | -0.25 -0.02 -0.08 | 0.00 0.46 | 2.40 1.66", "O2 | 0.06 -0.32 -2.21 | 0.10 -0.05 -0.13 | 0.00 0.11 | -1.32 -1.30", "O3 | 0.50 1.52 -1.14 | -0.05 -0.01 0.00 | 0.00 0.10 | -1.34 -1.32", "O4 | 2.18 1.71 1.82 | 0.01 0.00 0.01 | 0.00 0.00 | -1.41 -1.42", "Hf1 | -1.89 0.23 0.91 | 0.07 -0.01 -0.09 | 0.00 0.04 | 2.72 2.72", "Hf2 | 1.55 -2.41 0.37 | -0.04 0.04 -0.02 | 0.00 0.02 | 2.76 2.77", "Hf3 | 0.99 0.55 3.08 | 0.01 0.00 0.00 | 0.00 0.00 | 2.78 2.77", "Hf4 | 1.56 3.04 0.30 | -0.01 -0.03 -0.01 | 0.00 0.01 | 2.75 2.75", "Hf5 | -1.21 -2.17 -1.89 | 0.02 0.05 0.00 | 0.00 0.01 | 2.75 2.76", "O5 | 0.61 -2.87 -1.46 | 0.00 -0.05 -0.02 | 0.00 0.00 | -1.36 -1.36", "O6 | -2.54 -0.90 -0.79 | -0.06 0.00 -0.02 | 0.00 0.02 | -1.41 -1.41", "O7 | -0.74 -0.42 2.46 | 0.03 0.01 -0.02 | 0.00 0.00 | -1.36 -1.37", "Hf6 | 2.23 0.69 -2.42 | -0.09 -0.02 0.06 | 0.00 0.01 | 2.71 2.75", "Hf7 | -0.66 0.31 -4.51 | 0.02 -0.01 0.03 | 0.00 0.01 | 2.80 2.79"]}, "curves_in_HSE06": {"columns": "x | Q in u½Å | the cell's energy in eV above its own minimum, of C_O(+6) | of C_O(+5). Brackets mark a point that the curve leaves out, as one charge's electrons are changing their state there or before it, and a dash one that wasn't obtained.", "points": ["-1.23 | -4.08 | 2.593 | (4.222)", "-0.89 | -2.96 | 1.392 | 3.129", "-0.58 | -1.91 | 0.592 | 2.357", "-0.27 | -0.90 | 0.135 | 1.800", "0.00 | 0.00 | 0.000 | 1.363", "0.25 | 0.83 | 0.117 | 0.922", "0.50 | 1.66 | 0.474 | 0.469", "0.75 | 2.49 | 1.071 | 0.128", "1.00 | 3.32 | 1.898 | 0.000", "1.27 | 4.20 | 2.996 | 0.157", "1.52 | 5.03 | 4.186 | 0.602", "1.79 | 5.93 | (5.498) | 1.390", "2.08 | 6.91 | (6.786) | 2.576"]}, "host_crystal": {"primitive_cell_Å": ["5.1136 0.0000 -0.0068", "0.0000 5.1816 0.0000", "-0.8647 0.0000 5.2237"], "supercell_matrix": [[-1, 2, -1], [1, 2, 1], [2, -1, -1]], "nearest_image_Å": 12.4, "means_over_directions_in_r²SCAN": {"optical_permittivity": 4.55, "static_permittivity": 17.6, "mean_longitudinal_optical_phonon_meV": 83}, "masses_of_one_band_and_valley_in_HSE06": {"electron": {"density_of_states": 1.6, "harmonic_mean": 1.3}, "hole": {"density_of_states": 3.1, "harmonic_mean": 2.7}}}, "notes_on_the_results": {"notes_with_values_in_HSE06_unless_they_name_another_method": ["In C_O(+6), C has left its site.", "In C_O(+5), C has left its site.", "C_O(+5) is never the lowest charge (a negative U), by at least 0.69 eV: +6 and +4 are equal at 2.07 eV from the valence band's edge.", "In HSE06, DD-r²SCAN, HISS and r²SCAN the charge correction of C_O(+6) is large or fits poorly, so the level is less sure.", "In HSE06, DD-r²SCAN, HISS and r²SCAN the level stops moving along the line before it reaches the conduction band. An excited state, which an extended curve may follow, or other motions could still take it there, so this doesn't show that electrons are captured slowly."]}, "run_times": ["HSE06 relaxation and search for lower electronic states in our DFT code, 3 runs (144 atoms): 28 to 46 s each on one H100.", "HSE06 in our DFT code: both charges' relaxations, the points of both curves, and the searches for lower electronic states (144 atoms): 234 s on one H100.", "HSE06 relaxation of the perfect supercell, and band edges in the primitive cell, in our DFT code (144 atoms): 19 s on one H200.", "HSE06 electron–phonon couplings with the band edges in our DFT code (144 atoms): 164 s on one H100.", "DD-r²SCAN in our DFT code: both charges' relaxations, the points of both curves, and the searches for lower electronic states (144 atoms): 295 s on one H100.", "DD-r²SCAN relaxation of the perfect supercell, and band edges in the primitive cell, in our DFT code (144 atoms): 17 s on one H200.", "HISS in our DFT code: both charges' relaxations, the points of both curves, and the searches for lower electronic states (144 atoms): 277 s on one H100.", "HISS relaxation of the perfect supercell, and band edges in the primitive cell, in our DFT code (144 atoms): 49 s on one H200.", "r²SCAN in our DFT code: both charges' relaxations, the points of both curves, and the searches for lower electronic states (144 atoms): 960 s on 32 vCPUs (Intel Xeon).", "r²SCAN relaxation of the perfect supercell, and band edges in the primitive cell, in our DFT code (144 atoms): 20 s on 32 vCPUs (AMD EPYC)."]}